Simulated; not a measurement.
{"formula": "TiCoAl2", "space_group": "P4/mmm", "property": "orbital make-up of the electronic states", "method": {"name": "r²SCAN, with Löwdin's projections of the states", "program": "our DFT code", "known_error": "In our tests on 61 crystals, our DFT code and VASP agreed within 0.05 eV on a centre and 1 point on a share nine times in ten, but another choice of orbitals often changes a share by 10 to 60% of itself, and typically moves a centre by 0.1 eV, or by 0.3 for an early metal's d and 0.7 for a metal's p."}, "notes": ["Our DFT code projects the states on free atoms' orbitals, made orthogonal by Löwdin's method, and our own script averages over energy, so counts and shares are approximate.", "A shell's centre is the mean energy of the middle 80% of its filled states, over all its element's atoms, and its marks are the means around their 10% and 90% points. Its count includes its share of the bonds, so a formally empty shell has one too.", "Energies are from the Fermi level, and states are counted down to −12 eV, or −17 for Ti 3d and Al 3p. A shell may have gaps between its marks, so its centre is a mean and needn't be a level. Weight in a distant band can pull a mark far out, and the centre too.", "Densities of states are of both spins, and are converged to about 5%, except beside narrow peaks and in dips. Those at the Fermi level are averaged over about 0.1 eV, so beside a steep edge they take in its tail.", "The rest of the states lies in shells that aren't named, such as most elements' outer s, or in no orbital, as between the atoms. Most metals' empty p shells aren't projected on, so their neighbours' counts and shares take in part of that weight.", "The remaining notes are on the crystal's structure and ground state.", "r²SCAN puts the magnetic metals Cr, Fe and Co too low in energy beside many of their compounds, so one that has been made can seem unstable, most of all where that element is among its competing phases.", "r²SCAN can give a metal moments that are too large, or that the real one lacks, and can choose the wrong order."], "caution": "The crystal's structure or ground state is in some doubt; see the notes after the results.", "structure": {"cell": {"a": 2.837, "c": 6.85}, "sites": [["Ti", "1a", 0, 0, 0], ["Co", "1b", 0, 0, 0.5], ["Al", "2h", 0.5, 0.5, 0.2938]], "relaxed_in": "r²SCAN", "starting_structure": "a calculated one from the Alexandria database"}, "values": {"filled_shells": {"Ti 3d": {"electrons_per_atom": 3.0, "centre_eV": -1.4, "lower_mark_eV": -3.8, "upper_mark_eV": -0.3}, "Co 3d": {"electrons_per_atom": 8.1, "centre_eV": -1.98, "lower_mark_eV": -3.9, "upper_mark_eV": -0.8}, "Al 3p": {"electrons_per_atom": 2.4, "centre_eV": -3.65, "lower_mark_eV": -7.4, "upper_mark_eV": -1.1}}, "states_at_the_fermi_level_per_eV_per_atom": 0.43, "mean_states_per_eV_per_atom_in_ranges_from_the_fermi_level": {"−1.5 to 0 eV": 0.96, "−0.3 to 0 eV": 0.61, "0 to 0.3 eV": 0.51, "0 to 1.5 eV": 0.5}, "shares_at_the_fermi_level_percent": {"Ti 3d": 53, "Co 3d": 25, "Al 3p": 14, "the rest": 9}, "states_at_the_fermi_level_per_eV_per_atom_of_its_element": {"Ti 3d": 0.9, "Co 3d": 0.42, "Al 3p": 0.12}}, "ground_state": {"method": "r²SCAN", "program": "our DFT code", "energy_above_hull_meV_per_atom": 51, "magnetic_order": "antiferromagnetic", "kind_of_order_is_decided_in_this_method": false}, "notes_on_the_results": {"notes": ["Within 1.5 eV of the Fermi level the density of states, per eV and atom and averaged over about 0.1 eV, is highest (1.46) at the lower end of that range. Within 1.5 eV of the Fermi level it is lowest (0.27) at +0.50 eV.", "The remaining notes are on the crystal's structure and ground state.", "The magnetic order is undecided, since the lowest states are too close to rank with confidence.", "In its magnetic order, a distortion strains the crystal by up to 0.9%, which is averaged out in the structure that is given."]}, "run_times": {"this_property": ["Our DFT code, r²SCAN single point with density of states (8 atoms, 420 k-points, 2,760-point k-mesh for the density of states, spin-polarised): 1.8 min on 16 vCPUs (AMD EPYC)."]}}